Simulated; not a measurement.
{"formula": "SrY2IrO6", "space_group": "P2_1/c", "property": "refractive index and optical absorption", "method": {"name": "r²SCAN by independent particles, moved to HSE06's gap, without excitons, local fields, phonons or spin–orbit coupling", "program": "dft", "known_error": "We have no test on magnets, and in our tests on 54 other crystals with direct gaps over 1.2 eV, it missed the refractive index measured below the gap by 3% on average."}, "notes": ["Spin–orbit coupling, which is left out, may change the gap and this spectrum.", "The onsets share the error of HSE06's gap. In our one test on a magnet of a 4d or 5d metal HSE06's gap was about 2 eV wider than the measured one, and in 44 magnetic insulators of 3d metals it missed by 0.7 eV on average.", "The remaining notes are on the crystal's structure and ground state.", "The magnetic orders were compared without spin–orbit coupling, which is strong on Ir, and can change which is lowest.", "r²SCAN can choose the wrong magnetic order, or give one to a crystal that really has none."], "caution": "Some of these results are doubtful; see the notes after them.", "structure": {"cell": {"a": 5.515, "b": 5.986, "c": 10, "beta": 123.61}, "sites": [["Y", "4e", 0.213, 0.0373, 0.7203], ["Sr", "2a", 0, 0, 0], ["Ir", "2d", 0.5, 0, 0.5], ["O", "4e", 0.162, 0.1533, 0.4772], ["O", "4e", 0.2251, 0.7359, 0.3835], ["O", "4e", 0.4295, 0.1246, 0.2865]], "relaxed_in": "r²SCAN", "starting_structure": "a guess, made by putting other elements into a known structure and scaling its cell"}, "values": {"refractive_index_at_long_wavelengths": 2.14, "electronic_permittivity": 4.58, "refractive_index_at_589_nm": 2.15, "refractive_index_at_589_nm_by_polarisation": {"nearly perpendicular to the ab plane": 1.99, "along b": 2.12, "at 10° from a": 2.33}, "birefringence_at_long_wavelengths": 0.161, "birefringence_at_589_nm": 0.345, "abbe_number": null, "onset_of_direct_absorption_at_1_per_μm_eV": 1.77, "onset_above_band_gap_eV": 0.01, "onset_of_direct_absorption_at_10_per_μm_eV": 2.67, "direct_absorption_at_589_nm_per_μm": 5.7, "efficiency_of_an_ideal_solar_cell_0.5_μm_thick_by_direct_absorption_percent": 20.1}, "ground_state": {"method": "r²SCAN", "program": "dft", "energy_above_hull_meV_per_atom": 155, "magnetic_order": "antiferromagnetic"}, "notes_on_the_results": {"notes": ["Every transition is moved up by 1.30 eV, which makes the least direct gap 1.77 eV, as in HSE06. That is also its band gap, to within 0.02 eV.", "The transition across r²SCAN's least direct gap is forbidden or nearly so: its Kane energy 2|p|²/m is under 0.01 eV. No transition at that point up to 3.0 eV higher has a mean Kane energy of 1 eV.", "The polarisations' onsets lie close together: their spread, from where one reaches 1 per μm to where all do, is 0.05 eV.", "Up to 9 eV, the mean ε₂, smoothed, has peaks of 1.2 at 2.0 eV, 1.7 at 2.7 eV, 2.2 at 4.5 eV and 5.4 at 7.4 eV.", "Light of 589 nm lies above the direct gap, so the index there is the real part of a complex one, which we haven't tested and which can change fast with the wavelength. The mean index doesn't rise from 656 nm to 486, where it is 2.38 and 2.27, so it has no Abbe number.", "Sunlight (AM1.5G) offers 20.7 mA/cm² above the band gap of 1.76 eV, of which a film 500 nm thick on a mirror, with no reflection at its front, absorbs 15.0. With only the radiative loss of a perfect absorber with that gap, a film's efficiency would be 20.1%. That is as uncertain as the absorption near the edge.", "The shift exceeds the gap that it corrects, so the strength of the absorption near the edge is uncertain. Where that absorption is strong, the index is uncertain too, even at long wavelengths. In a magnet one shift for all transitions is crude, and those within an ion's own shell, which colour many such crystals, are missing. If p, d or f levels of Ir form a band edge, spin–orbit coupling mixes them, which can brighten a weak or forbidden transition, though not one that parity forbids.", "HSE06 can hold up moments and open a false gap in a compound of a 4d or 5d metal that is really a metal, as many ruthenates and molybdates are.", "The remaining notes are on the crystal's structure and ground state.", "The crystal's relaxation moved far from the starting structure.", "The ground state's band edges weren't searched for again with spin–orbit coupling, so its gap with that may be too wide.", "Without a U, the gap in r²SCAN of a compound with moments on an open d shell can be several times too narrow.", "Spin–orbit coupling takes the ground state's largest spin moment from 0.48 to 0.33 μB."]}, "run_times": {"this_property": ["HSE06 single point with band energies (40 atoms, 18 k-points, bands at 6 k-points, spin-polarised): 1.9 min on 32 vCPUs (AMD EPYC).", "r²SCAN single point with independent-particle optics, 2 runs (40 atoms, 80 k-points, spin-polarised): 2.1 min (1 k-point for the optics, 126 empty bands) and 69 min (198 empty bands) on 16 vCPUs (AMD EPYC).", "Together these used 20 vCPU-hours."]}}